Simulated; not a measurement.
{"formula": "Zr2Fe12As7", "space_group": "Pm", "property": "plasma frequency and Fermi velocity", "method": {"name": "r²SCAN", "program": "The DFT code and BoltzTraP2 26.3.1", "known_error": "In our tests on 28 metals, its plasma frequencies missed the measured ones by 13% in the median and were mostly too high, most of all in the magnets Fe and FeSn, at 1.7 and 2.6 times the measured."}, "notes": ["BoltzTraP2 interpolated the bands from 1414 irreducible k-points. The sums over the Fermi surface are at 300 K, without spin–orbit coupling. The plasma frequency is Drude's, unscreened. All electrons are taken to have one mean free path λ, which isn't calculated. Correlations that make electrons heavier are left out.", "These are the figures of the magnetic order that is given, and can change much with that order.", "The remaining notes are on the crystal's structure and ground state.", "r²SCAN puts the magnetic metals Cr, Fe and Co too low in energy beside many of their compounds, so one that has been made can seem unstable, most of all where that element is among its competing phases.", "r²SCAN can give a metal moments that are too large, or that the real one lacks, and can choose the wrong order."], "caution": "The crystal's structure or ground state is in some doubt; see the notes after the results.", "values": {"plasma_frequency_eV": 1.24, "rms_fermi_velocity_1e5_m_per_s": 1.44, "resistivity_times_mean_free_path_1e-16_ohm_m2": 49.2, "lowest_plasma_frequency_eV": 1.1, "highest_plasma_frequency_eV": 1.34, "resistivity_times_mean_free_path_along_best_axis_1e-16_ohm_m2": 39.9, "resistivity_times_mean_free_path_along_worst_axis_1e-16_ohm_m2": 63.3, "spin_polarisation_of_current_percent": -44}, "structure": {"cell": {"a": 9.765, "b": 3.566, "c": 9.877, "beta": 119.58}, "sites": [["Zr", "1a", 0, 0, 0], ["Zr", "1b", 0.3351, 0.5, 0.6617], ["Fe", "1a", 0.1208, 0, 0.741], ["Fe", "1a", 0.2688, 0, 0.3719], ["Fe", "1a", 0.3927, 0, 0.1673], ["Fe", "1a", 0.6221, 0, 0.884], ["Fe", "1a", 0.7814, 0, 0.6174], ["Fe", "1a", 0.8403, 0, 0.2238], ["Fe", "1b", 0.0549, 0.5, 0.3017], ["Fe", "1b", 0.2502, 0.5, 0.948], ["Fe", "1b", 0.512, 0.5, 0.3996], ["Fe", "1b", 0.5947, 0.5, 0.135], ["Fe", "1b", 0.702, 0.5, 0.7577], ["Fe", "1b", 0.8839, 0.5, 0.4849], ["As", "1a", 0.0842, 0, 0.4851], ["As", "1a", 0.4036, 0, 0.9176], ["As", "1a", 0.5225, 0, 0.6013], ["As", "1a", 0.6772, 0, 0.3431], ["As", "1b", 0.2285, 0.5, 0.1871], ["As", "1b", 0.8007, 0.5, 0.0418], ["As", "1b", 0.9625, 0.5, 0.7667]], "relaxed_in": "r²SCAN", "starting_structure": "a guess, made by putting other elements into another crystal's structure, and relaxing or resizing it with learned potentials"}, "ground_state": {"method": "r²SCAN", "program": "dft", "energy_above_hull_meV_per_atom": 76, "magnetic_order": "ferrimagnetic"}, "notes_on_the_results": {"notes": ["The plasma frequency is 1.34 eV along b, 1.27 at 10° from c and 1.10 at 10° from the normal to the bc plane, with a root mean square of 1.24.", "The resistivity times λ is 39.9 × 10⁻¹⁶ Ω m² along b, 49.7 at 6° from c and 63.3 at 6° from the normal to the bc plane, with a harmonic mean of 49.2.", "The mean plasma frequency is 0.66 eV for the majority spin and 1.05 eV for the minority spin, which add in squares. In these sums the two spins have 0.11 and 0.29 states per eV and atom, with root-mean-square velocities of 1.46 and 1.43 × 10⁵ m/s. With one relaxation time, the current's spin polarisation is 44%, in favour of the minority spin.", "The remaining notes are on the crystal's structure and ground state.", "The crystal's relaxation began in space group P-6 with 21 atoms in the primitive cell, and didn't keep that symmetry.", "Against the structure on which the magnetic orders were first compared, the lowest one's relaxation strains the crystal by up to 1.4% and shifts atoms by up to 0.14 Å."]}, "run_times": {"this_property": ["r²SCAN single point with band energies, 15 runs (21 atoms, 504 k-points, spin-polarised): from 95 s (bands at 72 k-points) to 7.4 min (bands at 283 k-points) on 16 vCPUs, summing to 58 min.", "BoltzTraP2, band interpolation and Boltzmann transport, 4 runs (21 atoms, 18 bands): from 5 s (200 irreducible k-points) to 13 s (1,414 irreducible k-points) on 4 vCPUs (AMD EPYC), summing to 31 s.", "Together these used 16 vCPU-hours."]}}